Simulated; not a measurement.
{"title": "A matched pair for the selective deposition of TiO₂: TiCl₄, with SiMe₂(NMe₂)₂ as the inhibitor, on Ru(0001) and on TiO₂", "precursor": "TiCl₄ [titanium tetrachloride]", "inhibitor": "SiMe₂(NMe₂)₂ [bis(dimethylamino)dimethylsilane]", "co-reactant": "H₂O [water]", "series": ["Selective deposition: each precursor, after SiMe₂(NMe₂)₂ [bis(dimethylamino)dimethylsilane], on two surfaces. The first is bare Ru(0001), and the second is amorphous TiO₂ with 4.1 OH per nm²", "Selective deposition: TiCl₄ [titanium tetrachloride], after each inhibitor, on two surfaces. The first is bare Ru(0001), and the second is amorphous TiO₂ with 4.1 OH per nm²"], "method": "Plane-wave PAW DFT, on periodic slabs. Learned potentials quenched any glass and proposed the poses and paths, and r²SCAN+rVV10 refined the lowest, so it gives the structures, bond lengths and charges. The other functionals' energies are single points on those structures, with hybrids only where the slab has a gap. A lower pose or path may exist, and only a few sorts of first reaction were searched. On a layer those were up to three sorts at what is left of the surface, and one attack on the inhibitor.", "known_errors": "Such calculations failed our test of whether they predict a measured selectivity. A kinetic rule, which we fixed beforehand, turned their energies into a call of growth on one surface, on the other, or with no selectivity. It was right for 22 of 50 published cases (44%), where always saying “no selectivity” is right for 25. Of the 25 selective cases it got 6 and had 3 backwards, and it called 9 of the other 25 selective. Where all the functionals agreed it was right for 19 of 38. On 24 further cases it got 11, as does that same guess. This tests the slabs, the energies and that rule together, and says nothing of any one energy's accuracy. The simpler comparisons of rates that are given here weren't tested themselves, and neither they nor the methods' agreement should be read as a forecast of whether or where a film grows. Each surface is one small, ideal patch, which is taken to stay as it is. A rate is that of the most reactive site that was found, however scarce, so a face with few such sites can seem as reactive as one with many. Steps, grain boundaries, dirt, later reactions, the precursor's decomposition in the gas and the growth of nuclei are left out, so a ratio of first steps' rates isn't a film's selectivity. This method's transition states missed our check against measurements: r²SCAN+rVV10 put 18 of 19, mostly of small molecules on silicon and metals, lower against the gas than experiments do, and was off by 0.38 eV on average (76% of their mean size, or 3.7 decades in a rate at 250 °C), and rev-vdW-DF2 by 0.30 eV (59%). A second check judged r²SCAN+rVV10's mean errors by pass marks that we fixed beforehand. Its measurements are mostly of small molecules, and its desorptions mostly of weakly bound ones, near 200 K. The 55 free-energy barriers to desorption from metals were 22% off, mostly too high, which passes, but is no better than guessing one value for all (rev-vdW-DF2 was 30% off, mostly too low, and misses). Without Au and Ag r²SCAN+rVV10's error is 32%, which would miss. The 31 on bare oxides and graphite were 18% off, which passes (rev-vdW-DF2 was 29% off, and misses). The 20 prefactors of desorption were 1.5 decades off, mostly too high, which only just passes, but is no better than guessing one value for all. The 16 free-energy barriers to a first reaction on metals were 26% off, mostly too low, which misses (rev-vdW-DF2 was 26% off, mostly too low, and misses). The 14 free-energy barriers to a layer's decomposition on metals were 51% off, mostly too high, which misses, and is no better than guessing one value for all (rev-vdW-DF2 was 50% off, and misses). The worst was four times too high, in a perfect layer that left its fragments no free site, and 3 more layers gave no value. The 10 chances that a precursor reacts at a collision were 4.2 decades off, too high in 8, which misses, and is no better than guessing one value for all (rev-vdW-DF2 was 4.0 decades off, too high in 8, and misses). About half of those references are our estimates from the dose that saturates a face, whereas the calculation is for its best site. The 12 chances that H₂ or CH₄ reacts at a collision with a metal were 1.6 decades off, too high in 12, which passes (rev-vdW-DF2 was 1.0 decades off, too high in 10, and passes). The 43 full layers' densities were 27% off, which misses. On metals the outcome was right for 42 of 43 molecules that react on heating, and 18 of 27 that leave whole, which misses. Another 5 of its slowest cases hadn't ended. No rate was checked for a precursor of Mo, Ru or Hf, on a native oxide, or for any precursor on a layer.", "definitions": "Energies are electronic ones, in eV, with no zero-point term. A binding energy, a top and a reaction energy count from the surface and the molecule apart, and are negative where they lie lower. A reaction's top is its highest saddle, or what stands in for one, and its products may lie higher still. Its barrier is that top above the whole molecule's bound state, as it's given. No barrier was searched between that state and the gas or a path's start, so the desorption barrier is taken as the binding's size. A reaction's values are those of the site where its path was followed, and its product may lie lower at another. A table of the fastest reaction's rates takes each method's own fastest at each temperature. But on a layer each reaction's way in from the gas was followed too, and gives the top where it's the harder step. A layer's loss counts from the intact layer, with any co-reactant apart. It's that of one of the better-held molecules, so a weaker one may go sooner, and the last ones later. A method that has no value for it is given r²SCAN+rVV10's in the fates. Those and the uptakes are a freshly dosed layer's, before any co-reactant. A star marks what is bound to the surface, and ·H a molecule or ligand that has taken up a hydrogen.", "rates": {"about": "Rates are by transition-state theory, from each named method's energies on r²SCAN+rVV10's structures, with a value for each temperature. The spread is the range of the methods' logarithms. rev-vdW-DF2 and optB88-vdW are close kin, so their agreement shows little. Gases are ideal, with their translation, rigid rotation, symmetry number and spin. Calculated vibrations are r²SCAN+rVV10's harmonic ones, of the whole molecule and of the surface's light atoms that it engages. A small imaginary one counts as real, and any under 50 cm⁻¹ is raised to that. Vibrations from the clean face are r²SCAN+rVV10's harmonic ones for the same sort of state without the inhibitor, so they leave out any entropy that crowding takes. Estimated vibrations come from a rule of ours, which turns a gas's rigid motions into soft vibrations and is fitted to calculated ones, so their prefactors are only typical ones. On 919 calculated states, most of them outside that fit, it misses the free energy's thermal part by 12% on average (about 13-fold in a rate at 280 °C), and by far more with bulky ligands, so it's shifted to match a like calculated state where there is one. Every site is taken to cover 0.2 nm², to match the calculated one, to ignore its neighbours and to trap each molecule that strikes it while it's empty. Desorption follows from that by detailed balance. “At once” marks a constant over kT/h, about 10¹³ s⁻¹, where this theory fails and no spread is given. A reaction's rate is how fast an unreacted site is converted for good, if that were its only reaction. A product can fall back until its by-product leaves, or until a further step uses it up, which is assumed to take a second. Only the time that a site spends unreacted is counted, unless a reaction's note says otherwise, so a rate can exceed that step's. A layer's group that leaves as a molecule counts as lost only once it's in the gas. An H atom that splits off an arriving molecule on a metal is assumed not to return. The rate includes the wait for a molecule, so it can't exceed the collisions, and methods that all reach that limit may still differ on the barrier. Tunnelling, other conformers and a weakly bound molecule's free gliding are left out, so the spread isn't the whole error. These are single steps on an ideal face, and not rates of growth.", "celsius": [150, 250, 350], "pressures_Pa": {"precursor": 10, "inhibitor": 100, "co-reactant": 100}}, "surfaces": {"Ru(0001)": {"is": "bare Ru(0001)", "work_function_eV": {"r²SCAN+rVV10": 5.15}}, "TiO₂": {"is": "amorphous TiO₂ with 4.1 OH per nm²", "note": "This is one patch of 1.5 nm² of one glass, whose sites differ from each other and from other patches'. It has a hollow about 5 Å deep.", "slab's_band_edges_from_the_vacuum_eV": {"r²SCAN+rVV10": {"highest_filled": -7.82, "lowest_empty": -4.6}, "HSE06-D3(BJ)": {"highest_filled": -8.55, "lowest_empty": -4.15}}}}, "precursor_on_the_clean_surfaces": {"Ru(0001)": {"cell": "1.01 nm², 64 atoms before the gas, 3×3 k-points and 510 eV", "whole_molecule": {"held_by": "1 bond between its Ti and the face's Ru and 6 bonds between its Cl and the face's Ru", "shortest_distances_Å": {"its Ti to the face's Ru": 2.19, "its Cl to the face's Ru": 2.5}, "its_most_stretched_bond": "Ti–Cl, by 14%", "bader_charge_of_the_bound_molecule_e": -0.73, "binding_energy_eV": {"r²SCAN+rVV10": -3.53, "rev-vdW-DF2": -2.96, "optB88-vdW": -2.89, "spread": "0.64 eV (18%)"}, "vibrations": "calculated", "desorption": {"log10_prefactor_per_second_at_250_C": 17.2, "log10_rate_constant_per_second": {"r²SCAN+rVV10": [-23.6, -15.8, -10.5], "rev-vdW-DF2": [-16.8, -10.3, -5.9], "optB88-vdW": [-16.0, -9.7, -5.4], "spread": [7.6, 6.1, 5.1]}}}, "fastest_reaction_by_r²SCAN+rVV10_at_250_C": {"equation": "TiCl₄ → TiCl₃* + Cl*", "doubts": ["Some of these results are doubtful; see the notes after them."], "sort": "scission of its Ti–Cl bond", "lengths_at_its_top_Å": {"Ti–Cl, parting": 3.26}, "bader_charge_of_the_gas's_atoms_at_its_end_e": -0.66, "reaction_energy_eV": {"r²SCAN+rVV10": -3.55, "rev-vdW-DF2": -2.99, "optB88-vdW": -2.93, "spread": "0.62 eV (17%)"}, "vibrations": "calculated", "log10_prefactor_per_second_at_250_C": 12.8, "notes_on_the_results": {"doubts": ["By r²SCAN+rVV10 at 250 °C its product mostly falls back, so its rate rests on the assumed further step, and would be higher if that is quicker, as when its parts move apart on the metal or one of them desorbs.", "One of its bonds parts where no saddle was located, so its saddle is that of another stage."]}}}, "TiO₂": {"cell": "1.46 nm², 117 atoms before the gas, 1×1 k-points and 540 eV", "doubts": ["Some of these results are doubtful; see the notes after them."], "whole_molecule": {"held_by": "2 bonds between its Ti and the face's O and 1 bond between its Cl and the face's Ti", "shortest_distances_Å": {"its Ti to the face's O": 2.02, "its Cl to the face's Ti": 2.48}, "its_most_stretched_bond": "Ti–Cl, by 22%", "bader_charge_of_the_bound_molecule_e": -0.09, "binding_energy_eV": {"r²SCAN+rVV10": -1.56, "rev-vdW-DF2": -1.23, "optB88-vdW": -1.43, "HSE06-D3(BJ)": -1.8, "ωB97M-V": -1.59, "spread": "0.57 eV (37%)"}, "vibrations": "calculated", "desorption": {"log10_prefactor_per_second_at_250_C": 17.6, "log10_rate_constant_per_second": {"r²SCAN+rVV10": [0.4, 3.7, 6.0], "rev-vdW-DF2": [4.4, 7.0, 8.7], "optB88-vdW": [2.0, 5.0, 7.0], "HSE06-D3(BJ)": [-2.4, 1.4, 4.0], "ωB97M-V": [0.1, 3.5, 5.7], "spread": [6.8, 5.6, 4.7]}}}, "fastest_reaction_by_r²SCAN+rVV10_at_250_C": {"equation": "O–H* + TiCl₄ → O–TiCl₃* + HCl", "doubts": ["Some of these results are doubtful; see the notes after them."], "sort": "exchange of its Cl with the face's O–H", "lengths_at_its_top_Å": {"O–H, parting": 1.33, "H–Cl, forming": 1.46, "Ti–O, forming": 1.98}, "reaction_energy_with_the_by_product_in_the_gas_eV": {"r²SCAN+rVV10": -0.79, "rev-vdW-DF2": -0.64, "optB88-vdW": -0.76, "HSE06-D3(BJ)": -1.06, "ωB97M-V": -0.86, "spread": "0.42 eV (53%)"}, "desorption_barrier_of_the_by_product_eV": {"r²SCAN+rVV10": 0.48, "rev-vdW-DF2": 0.38, "optB88-vdW": 0.49, "HSE06-D3(BJ)": 0.46, "ωB97M-V": 0.47, "spread": "0.11 eV (23%)"}, "vibrations": "calculated", "log10_prefactor_per_second_at_250_C": 13.1, "notes_on_the_results": {"doubts": ["One of its bonds parts where no saddle was located, so its saddle is that of another stage."]}}, "other_reactions": [{"equation": "TiCl₄ → TiCl₃* + Cl*", "r²SCAN+rVV10": {"reaction_energy_eV": -1.22}, "notes_on_the_results": {"doubts": ["At 250 °C its product mostly falls back."]}}], "notes_on_the_results": {"doubts": ["The bound molecule has a bond far longer than in the gas (Ti–Cl, by 22%), so it's only loosely called whole."]}}}, "inhibitor_on_the_clean_surfaces": {"Ru(0001)": {"cell": "1.01 nm², 64 atoms before the gas, 3×3 k-points and 510 eV", "whole_molecule": {"held_by": "2 bonds between its N and the face's Ru", "shortest_distances_Å": {"its N to the face's Ru": 2.3}, "its_most_stretched_bond": "Si–N, by 4%", "bader_charge_of_the_bound_molecule_e": 0.05, "binding_energy_eV": {"r²SCAN+rVV10": -2.08, "rev-vdW-DF2": -1.63, "optB88-vdW": -1.66, "spread": "0.45 eV (22%)"}, "vibrations": "calculated", "desorption": {"log10_prefactor_per_second_at_250_C": 20.5, "log10_rate_constant_per_second": {"r²SCAN+rVV10": [-3.6, 1.0, 4.1], "rev-vdW-DF2": [1.7, 5.3, 7.8], "optB88-vdW": [1.4, 5.0, 7.5], "spread": [5.3, 4.3, 3.7]}}}, "fastest_reaction_by_r²SCAN+rVV10_at_250_C": {"equation": "SiMe₂(NMe₂)₂ → C₆H₁₇N₂Si* + H*, by C–H scission", "doubts": ["Some of these results are doubtful; see the notes after them."], "sort": "scission of one of its C–H bonds", "lengths_at_its_top_Å": {"C–H, parting": 1.42}, "bader_charge_of_the_gas's_atoms_at_its_end_e": -0.55, "reaction_energy_eV": {"r²SCAN+rVV10": -2.75, "rev-vdW-DF2": -2.23, "optB88-vdW": -2.15, "spread": "0.60 eV (22%)"}, "vibrations": "calculated", "log10_prefactor_per_second_at_250_C": 12.3, "notes_on_the_results": {"doubts": ["Its reaction energy is that of a lower form of the product, to which no way was calculated."]}}, "other_reactions": [{"equation": "SiMe₂(NMe₂)₂ → SiMe₂(NMe₂)* + NMe₂*", "r²SCAN+rVV10": {"reaction_energy_eV": -2.41}, "notes_on_the_results": {"doubts": ["At 250 °C its product mostly falls back."]}}]}, "TiO₂": {"cell": "1.46 nm², 117 atoms before the gas, 1×1 k-points and 540 eV", "whole_molecule": {"held_by": "2 bonds between its N and the face's Ti", "shortest_distances_Å": {"its N to the face's Ti": 2.36}, "its_most_stretched_bond": "Si–N, by 4%", "bader_charge_of_the_bound_molecule_e": 0.26, "binding_energy_eV": {"r²SCAN+rVV10": -1.38, "rev-vdW-DF2": -1.15, "optB88-vdW": -1.41, "HSE06-D3(BJ)": -1.32, "ωB97M-V": -1.38, "spread": "0.26 eV (19%)"}, "vibrations": "calculated", "desorption": {"log10_prefactor_per_second_at_250_C": 20.7, "log10_rate_constant_per_second": {"r²SCAN+rVV10": [6.1, 8.9, 10.8], "rev-vdW-DF2": [8.9, 11.1, 12.7], "optB88-vdW": [5.7, 8.6, 10.5], "HSE06-D3(BJ)": [6.9, 9.5, 11.3], "ωB97M-V": [6.2, 9.0, 10.8], "spread": [3.2, 2.5, 2.2]}}}, "fastest_reaction_by_r²SCAN+rVV10_at_250_C": {"equation": "O–H* + SiMe₂(NMe₂)₂ → O–SiMe₂(NMe₂)* + HNMe₂", "doubts": ["Some of these results are doubtful; see the notes after them."], "sort": "exchange of its NMe₂ with the face's O–H", "lengths_at_its_top_Å": {"O–H, parting": 2.19, "H–N, forming": 1.02, "Si–O, forming": 3.04}, "reaction_energy_with_the_by_product_in_the_gas_eV": {"r²SCAN+rVV10": -1.45, "rev-vdW-DF2": -1.26, "optB88-vdW": -1.45, "HSE06-D3(BJ)": -1.53, "spread": "0.27 eV (19%)"}, "desorption_barrier_of_the_by_product_eV": {"r²SCAN+rVV10": 0.62, "rev-vdW-DF2": 0.56, "optB88-vdW": 0.76, "HSE06-D3(BJ)": 0.72, "spread": "0.20 eV (32%)"}, "vibrations": "calculated", "log10_prefactor_per_second_at_250_C": 11.4, "notes_on_the_results": {"doubts": ["Its saddle is very loose, or another motion's."]}}, "other_reactions": [{"equation": "SiMe₂(NMe₂)₂ → SiMe₂(NMe₂)* + NMe₂*", "doubts": ["Some of these results are doubtful; see the notes after them."], "r²SCAN+rVV10": {"reaction_energy_eV": -1.43}, "notes_on_the_results": {"doubts": ["At 250 °C its product mostly falls back.", "A path with a saddle 0.16 eV lower was passed over, for its poorer product or its other stages.", "Its reaction energy is that of a lower form of the product, to which no way was calculated."]}}]}}, "inhibitor_layers": {"Ru(0001)": {"form": "a layer of SiC₆H₁₇N₂ from SiMe₂(NMe₂)₂, held by C–Ru and N–Ru bonds (SiMe₂(NMe₂)₂ → SiC₆H₁₇N₂* + ½ H₂)", "molecules_in_the_cell": 3, "molecules_per_nm2": 1.9, "height_Å": 5.5, "bonds_to_the_face": {"C–Ru": {"for_each_molecule": 1.7, "mean_Å": 2.22}, "N–Ru": {"for_each_molecule": 1.3, "mean_Å": 2.29}}, "share_of_the_face_hidden_from_above": 0.93, "widest_opening_from_above_Å": 1.3, "widest_opening_with_one_missing_Å": 5.4, "energy_of_adding_the_first_eV": {"r²SCAN+rVV10": -2.2, "rev-vdW-DF2": -1.79, "optB88-vdW": -1.77, "spread": "0.43 eV (20%)"}, "loss_by_heat": {"equation": "C₆H₁₇N₂Si* → CH₂* + C₅H₁₅N₂Si*", "doubts": ["Only the scission of one of each molecule's Si–C bonds was searched. Its other bonds may part far sooner.", "Some of these results are doubtful; see the notes after them."], "reaction_energy_eV": {"r²SCAN+rVV10": -0.59, "rev-vdW-DF2": -0.53, "optB88-vdW": -0.32, "spread": "0.27 eV (46%)"}, "vibrations": "calculated and estimated", "log10_rate_of_crossing_its_top_per_molecule_per_second": {"r²SCAN+rVV10": [10.8, 11.1, 11.4], "rev-vdW-DF2": [10.8, 11.2, 11.4], "optB88-vdW": [8.9, 9.6, 10.1], "spread": [1.9, 1.6, 1.3]}, "notes_on_the_results": {"doubts": ["By r²SCAN+rVV10 at 250 °C its product mostly falls back, so its rate of crossing is an upper limit on its decomposing by this path.", "In C₆H₁₇N₂Si* → CH₂* + C₅H₁₅N₂Si* nothing was followed to the gas. Its products were reached by no joined path, and may still lie far above their lowest places. So the molecule may decompose nearly as fast as it crosses that top.", "Its reaction energy is that of a lower form of the product, to which no way was calculated."]}}, "loss_by_H₂O": {"equation": "C₆H₁₇N₂Si* + H₂O → SiMe₂(NMe₂)₂ + OH*", "doubts": ["Some of these results are doubtful; see the notes after them."], "reaction_energy_with_the_by_product_in_the_gas_eV": {"r²SCAN+rVV10": 0.78, "rev-vdW-DF2": 0.56, "optB88-vdW": 0.63, "spread": "0.22 eV (28%)"}, "vibrations": "calculated", "log10_rate_per_molecule_per_second": {"r²SCAN+rVV10": [-1.4, -0.7, -0.3], "rev-vdW-DF2": [-3.0, -2.0, -1.3], "optB88-vdW": [-2.7, -1.8, -1.1], "spread": [1.6, 1.3, 1.0]}, "notes_on_the_results": {"doubts": ["The layer is crowded, in that its weakest molecule gains 1.4 eV less than a lone one in r²SCAN+rVV10. Any one molecule's loss can relieve that, so a fast loss may only thin the layer."]}}}, "TiO₂": {"form": "a layer of SiC₄H₁₂N from SiMe₂(NMe₂)₂, held by Si–O and N–Ti bonds, in place of some of the face's H (SiMe₂(NMe₂)₂ + H* → SiC₄H₁₂N* + C₂H₇N)", "molecules_in_the_cell": 3, "molecules_per_nm2": 2.0, "height_Å": 3.3, "bonds_to_the_face": {"Si–O": {"for_each_molecule": 1.0, "mean_Å": 1.66}, "N–Ti": {"for_each_molecule": 0.3, "mean_Å": 2.46}}, "share_of_the_face_hidden_from_above": 0.75, "widest_opening_from_above_Å": 4.2, "widest_opening_with_one_missing_Å": 7.4, "face's_protons_left_in_the_cell": {"O–H": 3}, "energy_of_adding_the_first_eV": {"r²SCAN+rVV10": -1.43, "rev-vdW-DF2": -1.34, "optB88-vdW": -1.54, "HSE06-D3(BJ)": -1.59, "ωB97M-V": -1.41, "spread": "0.25 eV (17%)"}, "loss_by_heat": {"equation": "C₄H₁₂NOSi* + H* → C₄H₁₃NOSi", "doubts": ["Some of these results are doubtful; see the notes after them."], "reaction_energy_with_the_by_product_in_the_gas_eV": {"r²SCAN+rVV10": 1.57, "rev-vdW-DF2": 1.26, "optB88-vdW": 1.6, "HSE06-D3(BJ)": 1.62, "spread": "0.36 eV (23%)"}, "vibrations": "calculated", "log10_rate_per_molecule_per_second": {"r²SCAN+rVV10": [2.2, 4.5, 5.7], "rev-vdW-DF2": [3.2, 4.9, 6.0], "optB88-vdW": [1.8, 4.5, 5.7], "HSE06-D3(BJ)": [1.6, 4.5, 5.8], "spread": [1.6, 0.4, 0.3]}, "notes_on_the_results": {"doubts": ["A stretch of its way has no located saddle, and a higher one may lie there.", "The layer is crowded, in that its weakest molecule gains 0.3 eV less than a lone one in r²SCAN+rVV10. Any one molecule's loss can relieve that, so a fast loss may only thin the layer."]}}, "loss_by_H₂O": {"equation": "C₄H₁₂NOSi* + H₂O → C₄H₁₃NOSi + OH*", "doubts": ["Some of these results are doubtful; see the notes after them."], "reaction_energy_with_the_by_product_in_the_gas_eV": {"r²SCAN+rVV10": 1.06, "rev-vdW-DF2": 0.96, "optB88-vdW": 1.24, "HSE06-D3(BJ)": 1.24, "spread": "0.28 eV (26%)"}, "vibrations": "calculated", "log10_rate_per_molecule_per_second": {"r²SCAN+rVV10": [-3.1, -2.0, -1.5], "rev-vdW-DF2": [-4.2, -3.2, -2.5], "optB88-vdW": [-5.1, -3.2, -2.5], "HSE06-D3(BJ)": [-5.8, -4.5, -3.6], "spread": [2.7, 2.5, 2.1]}, "notes_on_the_results": {"doubts": ["A stretch of its way has no located saddle, and a higher one may lie there.", "The layer is crowded, in that its weakest molecule gains 0.3 eV less than a lone one in r²SCAN+rVV10. Any one molecule's loss can relieve that, so a fast loss may only thin the layer."]}}}}, "precursor_on_a_full_layer": {"Ru(0001)": {"note": "These take the layer as given, though r²SCAN+rVV10 doesn't show it to stay at 150 or 250 or 350 °C.", "cell": "1.57 nm², with 178 atoms in the slab and its layer, 2×2 k-points and a cutoff of 510 eV", "doubts": ["Some of these results are doubtful; see the notes after them."], "whole_molecule": {"held_by": "the charge that it has traded with the surface, with no bond or hydrogen bond, going by distances", "shortest_distances_Å": {"its Cl to an inhibitor's H": 2.76}, "height_of_its_Ti_above_the_undisturbed_layer's_highest_heavy_atom_Å": 1.3, "bader_charge_of_the_bound_molecule_e": -0.58, "binding_energy_eV": {"r²SCAN+rVV10": -1.0, "rev-vdW-DF2": -0.79, "optB88-vdW": -1.0, "spread": "0.21 eV (21%)"}, "vibrations": "estimated", "desorption": {"log10_prefactor_per_second_at_250_C": 16.2, "log10_rate_constant_per_second": {"r²SCAN+rVV10": [5.5, 7.6, 9.0], "rev-vdW-DF2": [8.0, 9.6, 10.7], "optB88-vdW": [5.6, 7.6, 9.0], "spread": [2.5, 2.0, 1.7]}}}, "notes_on_the_results": {"doubts": ["The whole precursor binds more strongly once it has entered between the inhibitors, which is listed as a reaction.", "The bound precursor is partly or wholly an ion, with no bond to the face or the layer. Such ions repel, so this binding holds only for about one to a cell, and doesn't show that they would fill the sites. No hybrid checked that transfer of charge, which semilocal functionals tend to overstate."]}}, "TiO₂": {"note": "These take the layer as given, though r²SCAN+rVV10 doesn't show it to stay at 150 or 250 or 350 °C.", "cell": "1.46 nm², with 168 atoms in the slab and its layer, 1×1 k-points and a cutoff of 540 eV", "not_searched": ["The clean face's reaction TiCl₄ → TiCl₃* + Cl* wasn't searched here."], "whole_molecule": {"held_by": "no bond or hydrogen bond, going by distances", "shortest_distances_Å": {"its Cl to the face's Ti": 3.61}, "height_of_its_Ti_above_the_undisturbed_layer's_highest_heavy_atom_Å": -0.3, "bader_charge_of_the_bound_molecule_e": 0.0, "binding_energy_eV": {"r²SCAN+rVV10": -0.58, "rev-vdW-DF2": -0.49, "optB88-vdW": -0.74, "HSE06-D3(BJ)": -0.76, "spread": "0.27 eV (47%)"}, "vibrations": "estimated", "desorption": {"log10_prefactor_per_second_at_250_C": 16.2, "log10_rate_constant_per_second": {"r²SCAN+rVV10": [10.6, 11.7, 12.4], "rev-vdW-DF2": [11.6, 12.5, 13.1], "optB88-vdW": [8.6, 10.1, 11.1], "HSE06-D3(BJ)": [8.4, 9.9, 10.9], "spread": [3.2, 2.6, 2.2]}}}, "other_reactions": [{"equation": "O–[C₄H₁₂NSi]* + TiCl₄ → O–TiCl₃* + [C₄H₁₂NSi]Cl*, where the inhibitor's group is in square brackets", "r²SCAN+rVV10": {"reaction_energy_eV": -0.43}, "notes_on_the_results": {"doubts": ["At 250 °C its product mostly falls back."]}}]}}, "precursor_on_a_layer_with_one_molecule_missing": {"Ru(0001)": {"note": "These take the layer as given, though r²SCAN+rVV10 doesn't show it to stay at 150 or 250 or 350 °C.", "cell": "1.57 nm², with 152 atoms in the slab and its layer, 2×2 k-points and a cutoff of 510 eV", "not_searched": ["No further reaction was searched, since in the learned potential the precursor reacts freely with the face itself."], "whole_molecule": {"held_by": "bonding of its Ti to the face's Ru and bonding of its Cl to the face's Ru", "shortest_distances_Å": {"its Cl to the face's Ru": 2.44, "its Ti to the face's Ru": 2.31}, "height_of_its_Ti_above_the_undisturbed_layer's_highest_heavy_atom_Å": -2.5, "bader_charge_of_the_bound_molecule_e": -0.82, "binding_energy_eV": {"r²SCAN+rVV10": -3.52, "rev-vdW-DF2": -2.97, "optB88-vdW": -3.05, "spread": "0.55 eV (16%)"}, "vibrations": "estimated", "desorption": {"log10_prefactor_per_second_at_250_C": 17.5, "log10_rate_constant_per_second": {"r²SCAN+rVV10": [-23.8, -15.9, -10.5], "rev-vdW-DF2": [-17.2, -10.6, -6.1], "optB88-vdW": [-18.2, -11.3, -6.7], "spread": [6.6, 5.3, 4.4]}}}, "fastest_reaction_by_r²SCAN+rVV10_at_250_C": {"equation": "TiCl₄ → TiCl₃* + Cl*", "doubts": ["Some of these results are doubtful; see the notes after them."], "sort": "scission of its Ti–Cl bond", "lengths_at_its_top_Å": {"Ti–Cl, parting": 2.94}, "reaction_energy_eV": {"r²SCAN+rVV10": -3.67, "rev-vdW-DF2": -3.09, "optB88-vdW": -3.12, "spread": "0.58 eV (16%)"}, "vibrations": "from the clean face and estimated", "log10_prefactor_per_second_at_250_C": 13.1, "notes_on_the_results": {"doubts": ["By r²SCAN+rVV10 at 250 °C its product mostly falls back, so its rate rests on the assumed further step, and would be higher if that is quicker, as when its parts move apart on the metal or one of them desorbs."]}}}, "TiO₂": {"note": "These take the layer as given, though r²SCAN+rVV10 doesn't show it to stay at 150 or 250 or 350 °C.", "cell": "1.46 nm², with 151 atoms in the slab and its layer, 1×1 k-points and a cutoff of 540 eV", "not_searched": ["The clean face's reaction TiCl₄ → TiCl₃* + Cl* wasn't searched here."], "whole_molecule": {"held_by": "bonding of its Ti to the face's O, bonding of its Cl to the face's Ti and hydrogen bonding of its Cl to the face's H", "shortest_distances_Å": {"its Cl to the face's H": 2.34, "its Cl to the face's Ti": 2.48, "its Ti to the face's O": 1.86}, "height_of_its_Ti_above_the_undisturbed_layer's_highest_heavy_atom_Å": -0.9, "bader_charge_of_the_bound_molecule_e": -0.12, "binding_energy_eV": {"r²SCAN+rVV10": -1.05, "rev-vdW-DF2": -0.84, "optB88-vdW": -1.08, "HSE06-D3(BJ)": -1.25, "spread": "0.41 eV (39%)"}, "vibrations": "estimated", "desorption": {"log10_prefactor_per_second_at_250_C": 17.1, "log10_rate_constant_per_second": {"r²SCAN+rVV10": [4.7, 7.0, 8.6], "rev-vdW-DF2": [7.2, 9.1, 10.4], "optB88-vdW": [4.3, 6.8, 8.4], "HSE06-D3(BJ)": [2.3, 5.2, 7.1], "spread": [4.9, 3.9, 3.3]}}}, "fastest_reaction_by_r²SCAN+rVV10_at_250_C": {"equation": "O–H* + TiCl₄ → O–TiCl₃* + HCl", "doubts": ["Some of these results are doubtful; see the notes after them."], "sort": "exchange of its Cl with the face's O–H", "lengths_at_its_top_Å": {"O–H, parting": 1.0, "H–Cl, forming": 1.98, "Ti–O, forming": 2.91}, "reaction_energy_with_the_by_product_in_the_gas_eV": {"r²SCAN+rVV10": -0.49, "rev-vdW-DF2": -0.43, "optB88-vdW": -0.59, "HSE06-D3(BJ)": -0.77, "spread": "0.34 eV (69%)"}, "desorption_barrier_of_the_by_product_eV": {"r²SCAN+rVV10": 0.51, "rev-vdW-DF2": 0.43, "optB88-vdW": 0.52, "HSE06-D3(BJ)": 0.52, "spread": "0.09 eV (18%)"}, "vibrations": "calculated and from the clean face and estimated", "log10_prefactor_per_second_at_250_C": 13.1, "notes_on_the_results": {"doubts": ["Other bonds changed too, or an inhibitor was pushed up, and the energies include that."]}}, "other_reactions": [{"equation": "O–[C₄H₁₂NSi]* + TiCl₄ → O–TiCl₃* + [C₄H₁₂NSi]Cl*, where the inhibitor's group is in square brackets", "r²SCAN+rVV10": {"reaction_energy_eV": -0.83}, "notes_on_the_results": {"doubts": ["At 250 °C its product mostly falls back."]}}]}}, "comparison": {"about": "These are calculated steps on ideal slabs, and no forecast of whether or where a film grows, even where the methods agree. A rule that we built on such steps called 22 of 50 published cases of selective deposition rightly (44%), where always saying “no selectivity” gets 25. What follows comes from the same states as the rates above. The precursor's uptake is how often an empty site gains it for at least a second. Where the bound molecule stays that long, every collision is assumed to count, less any that a calculated saddle before that state turns back. Otherwise it's the collisions times the chance of its likeliest reaction that leaves its central atom there. It has a range where a product can fall back or carry that atom off, or where the whole molecule, if it ignored its neighbours, would fill most sites but leaves within a second, as the further step that uses that state up takes a second or no time. Where r²SCAN+rVV10 has a by-product leave within that second, its calculated exit is the further step, and gives no range. By our own criterion the inhibitor stays where a lone molecule takes the layer's form within 100 s at 100 Pa, and then can't return to the gas within a second. A form that loses an H to a metal, or an acidic one to a bare metallic nitride's N or a metal's adsorbed O (whose hop to the metal is assumed), stays instead unless it's over 0.2 eV uphill in free energy, with that H adsorbed or gone as H₂ at 0.1 Pa, and always where we lack the H's energy. The layer is then taken to be complete, unless heat removes one of its molecules, or takes one over the top of a scission on a metal (other than a β hydrogen's), within a second, which may only thin it, and the precursor then has no rate. Nor has it where a form that wouldn't last crosses such a top, or loses one of two fragments other than H, sooner than it returns to the gas. Otherwise, where no form stays the surface is taken to be clean, though a few molecules may still break there, and where only another form does, whose layer wasn't calculated, the precursor has no rate. A layer is full by our own cut-off on what a further molecule gains, and a missing molecule's site is as it was before the inhibitor came. Further bonds, cross-links and reactions of a molecule's leftover ligands are left out, and only a few sorts of loss were searched. A form that has given off a by-product is assumed not to return, though on a hydroxylated oxide it might, by taking a neighbouring OH's proton.", "the_inhibitor's_fate": {"Ru(0001)": {"note": "These leave out a possible way of decomposing, which wasn't searched.", "r²SCAN+rVV10": ["thins or decomposes", "thins or decomposes", "thins or decomposes"], "rev-vdW-DF2": ["thins or decomposes", "thins or decomposes", "thins or decomposes"], "optB88-vdW": ["thins or decomposes", "thins or decomposes", "thins or decomposes"]}, "TiO₂": {"r²SCAN+rVV10": ["thins or decomposes", "thins or decomposes", "thins or decomposes"], "rev-vdW-DF2": ["thins or decomposes", "thins or decomposes", "thins or decomposes"], "optB88-vdW": ["thins or decomposes", "thins or decomposes", "thins or decomposes"], "HSE06-D3(BJ)": ["thins or decomposes", "thins or decomposes", "thins or decomposes"]}}, "log10_of_the_precursor's_uptake_on_Ru(0001)_over_that_on_TiO₂": {"without the inhibitor": {"r²SCAN+rVV10": [0.0, 0.0, 0.0], "rev-vdW-DF2": [0.0, 0.0, 0.0], "optB88-vdW": [0.0, 0.0, 0.0], "spread": [0.0, 0.0, 0.0]}}, "at_250_C": {"the inhibitor": "By r²SCAN+rVV10, on Ru(0001) the inhibitor thins or decomposes, and on TiO₂ it thins or decomposes. On Ru(0001) heat breaks up a better-held molecule of the layer in very roughly 10^-11 s (C₆H₁₇N₂Si* → CH₂* + C₅H₁₅N₂Si*, -0.6 eV), though its fragments may rejoin. What that leaves can differ from the calculated gap. On Ru(0001) H₂O removes a better-held molecule of the layer in about 10^1 s (C₆H₁₇N₂Si* + H₂O → SiMe₂(NMe₂)₂ + OH*, +0.8 eV), which may only thin it, as it's crowded. What that leaves can differ from the calculated gap. On TiO₂ heat removes a better-held molecule of the layer in very roughly 10^-4 s (C₄H₁₂NOSi* + H* → C₄H₁₃NOSi, +1.6 eV). What that leaves can differ from the calculated gap. On TiO₂ H₂O removes a better-held molecule of the layer in very roughly 10^2 s (C₄H₁₂NOSi* + H₂O → C₄H₁₃NOSi + OH*, +1.1 eV), which may only thin it, as it's crowded. What that leaves can differ from the calculated gap.", "without the inhibitor": "By r²SCAN+rVV10, on Ru(0001) the precursor binds by 3.5 eV and stays, and is assumed to be taken up at every collision, which is an upper limit, as any barrier on its way in is left out. On TiO₂ the precursor is taken up by reacting (O–H* + TiCl₄ → O–TiCl₃* + HCl), at about 10^4 s⁻¹. On TiO₂ part of that reaction's way has no calculated top, so the rate may be too high. Its calculated uptake is within tenfold on the two by all 3 methods. It's over 1 s⁻¹ on both by all 3 methods."}}}